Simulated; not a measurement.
{"formula": "MoCr2Si6", "space_group": "C222", "property": "lattice thermal conductivity", "of": {"temperature_K": 600}, "method": {"name": "the phonons' Boltzmann equation with three-phonon, four-phonon and isotope scattering, and wave-like tunnelling between branches, on forces from r²SCAN", "program": "The DFT code, phono3py 4.13 and FourPhonon 1.3, with our own scripts for the force constants", "known_error": "In our test of r²SCAN near 300 K on 44 crystals that are bonded in three dimensions, it lay typically 13% above single crystals' measured values and 50% above polycrystals', and one in ten was off by a factor of 2."}, "notes": ["Mo and Cr are ordered here on sites with like surroundings, over which a real sample may mix them at random. The conductivity is the ordered model's. Scattering by disorder is left out, so the disordered alloy's may be several times lower, above all where it mixes unlike masses.", "The conductivity is a mean over directions, for the perfect lattice as it is at 0 K, whether or not that survives to this temperature.", "The force constants were fitted to the forces in 158 randomly displaced supercells, with Born charges found by perturbation theory with r²SCAN.", "The strongest bonds set the cubic forces' share, which says little of a loosely held atom.", "The carriers' medians are weighted by the heat that each mode carries, and that of the free path needn't be the product of the other two. These medians follow whichever modes still carry the heat, so more scattering can raise them.", "Branches are counted from the lowest at each wavevector.", "The phonons' mesh has 1,078 wavevectors, and a listed mode's share of the heat is that of all its equivalent wavevectors together. The modes nearest Γ also stand for the longer waves that the mesh misses, so their shares, and those of the lowest frequencies, depend on the mesh.", "Tunnelling between branches is in the conductivity, and is left out of the shares of the heat and of the medians.", "An element's sites are numbered in the order in which the structure lists them.", "Wavevectors q are in the reciprocal axes of the conventional cell.", "The remaining notes are on the crystal's structure and ground state.", "r²SCAN puts the magnetic metals Cr, Fe and Co too low in energy beside many of their compounds, so one that has been made can seem unstable, most of all where that element is among its competing phases.", "In an intermetallic compound, boride, carbide or silicide of a transition metal, the gap in r²SCAN can be too wide as well as too narrow."], "structure": {"cell": {"a": 4.468, "b": 7.693, "c": 6.399}, "sites": [["Mo", "2a", 0, 0, 0], ["Cr", "4k", 0.25, 0.25, 0.6649], ["Si", "4g", 0, 0.3335, 0], ["Si", "8l", 0.2442, 0.4154, 0.3392]], "relaxed_in": "r²SCAN", "starting_structure": "a calculated one from the Alexandria database"}, "values": {"conductivity_W_per_m_K": 9.2, "conductivity_by_axis_W_per_m_K": {"a": 8.3, "b": 8.8, "c": 10}, "isotopically_pure_conductivity_W_per_m_K": 9.4, "conductivity_in_100_nm_grains_W_per_m_K": 7.1, "conductivity_by_axis_within_one_100_nm_grain_W_per_m_K": {"a": 6.4, "b": 6.7, "c": 8.2}, "frequency_below_which_heat_is_carried_in_100_nm_grains_cm-1": {"50%": 161, "90%": 310}, "percent_of_heat_by_the_lowest_three_branches_in_100_nm_grains": 64, "lattice_thermal_diffusivity_mm2_per_s": 2.9, "isochoric_heat_capacity_MJ_per_m3_K": 3.22, "heat_carriers": {"median_free_path_nm": 18, "median_speed_km_per_s": 4.8, "median_lifetime_ps": 3.7, "percent_of_heat_capacity_that_carries_half_the_heat": 1.4}, "frequency_below_which_heat_is_carried_cm-1": {"50%": 137, "90%": 293}, "percent_of_heat_by_frequency_cm-1": {"0 to 50": 10, "50 to 100": 23, "100 to 150": 23, "150 to 200": 18, "200 to 250": 10, "250 to 300": 6, "300 to 350": 5, "over 350": 4}, "percent_of_heat_by_branch": {"1": 21, "2": 23, "3": 27, "4": 4, "5": 3, "6": 5, "7 to 27": 17}, "modes_that_carry_the_most_heat": [{"branch": 3, "at": "q = (1/11, 1/7, 1/7)", "equivalent_wavevectors": 8, "frequency_cm-1": 103, "speed_km_per_s": 8.3, "lifetime_ps": 7.4, "percent_of_heat": 2.3}, {"branch": 3, "at": "q = (0, 1/7, 1/7)", "equivalent_wavevectors": 4, "frequency_cm-1": 84, "speed_km_per_s": 8.5, "lifetime_ps": 11, "percent_of_heat": 2.0}, {"branch": 3, "at": "q = (1/11, 0, 1/7)", "equivalent_wavevectors": 4, "frequency_cm-1": 88, "speed_km_per_s": 8.5, "lifetime_ps": 9.6, "percent_of_heat": 1.8}, {"branch": 1, "at": "q = (0, 1/7, 0)", "equivalent_wavevectors": 2, "frequency_cm-1": 32, "speed_km_per_s": 5.2, "lifetime_ps": 51, "percent_of_heat": 1.8}, {"branch": 3, "at": "q = (0, 1/7, 0)", "equivalent_wavevectors": 2, "frequency_cm-1": 55, "speed_km_per_s": 8.7, "lifetime_ps": 17, "percent_of_heat": 1.7}, {"branch": 1, "at": "q = (1/11, 0, 0)", "equivalent_wavevectors": 2, "frequency_cm-1": 37, "speed_km_per_s": 5.3, "lifetime_ps": 38, "percent_of_heat": 1.6}, {"branch": 2, "at": "q = (0, 0, 1/7)", "equivalent_wavevectors": 2, "frequency_cm-1": 40, "speed_km_per_s": 5.3, "lifetime_ps": 32, "percent_of_heat": 1.5}, {"branch": 1, "at": "q = (1/11, 1/7, 0)", "equivalent_wavevectors": 4, "frequency_cm-1": 49, "speed_km_per_s": 5.2, "lifetime_ps": 23, "percent_of_heat": 1.5}], "heat_capacity_weighted_anharmonic_linewidth_percent_of_frequency": 0.94, "cubic_forces_at_classical_thermal_displacements_percent_of_harmonic": 16, "four_phonon_percent_of_heat_carrying_phonons_scattering": 8, "tunnelling_percent_of_conductivity": 4}, "ground_state": {"method": "r²SCAN", "program": "dft", "energy_above_hull_meV_per_atom": 48, "magnetic_order": "none"}, "notes_on_the_results": {"notes": ["The conductivity would be 10% higher without four-phonon scattering, and 1% lower in the relaxation-time approximation.", "Our own correction for the longest sound waves, which phono3py's mesh samples poorly, gives 10% of the conductivity.", "The grains' walls are taken to scatter every phonon. The conductivity in grains includes 0.40 W/(m K) of tunnelling, which was calculated again with the walls' scattering added to the modes' widths. The values by axis within one grain include tunnelling.", "Tunnelling isn't calculated again for the mean values without four-phonon scattering and with one isotope of each element, but is held at 0.40 W/(m K).", "By the fitted force constants, the lowest optical mode at Γ is 195 cm⁻¹, with 76% of its kinetic energy on Si (61% on Si2 and 15% on Si1) and 21% on Mo; and the lowest mode of the waves that double the cell, at q = (0, 0, 1/2), is 121 cm⁻¹, moving the atoms mostly along a, with 51% of its kinetic energy on Si (27% on Si2 and 24% on Si1), 36% on Mo and 13% on Cr. A mode can be low because its atoms are heavy, so these shares needn't show which atom is held most loosely.", "A separate calculation of its harmonic spectrum, by frozen waves, found no imaginary mode at its own wavevectors."]}, "run_times": {"this_property": ["Drawing of randomly displaced supercells: 2 s on 4 vCPUs (AMD EPYC).", "r²SCAN single point, 162 runs: from 8 s (27 atoms, 72 k-points) to 40 s (45 atoms, 96 k-points) on 16 vCPUs (AMD EPYC), summing to 48 min.", "r²SCAN DFPT permittivity and Born charges with their ground state (9 atoms, 360 k-points, further k-points of its own for the field's response): 35 s on 16 vCPUs (AMD EPYC).", "phono3py and FourPhonon, phonon Boltzmann transport with three-phonon scattering and randomly sampled four-phonon processes, after a fit of force constants to given forces (9 atoms, 1,078 three-phonon q-points): 3.5 min on 16 vCPUs (AMD EPYC).", "Together these used 14 vCPU-hours."]}}